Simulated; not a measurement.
{"formula": "WO(PO4)", "space_group": "C2/c", "property": "orbital make-up of the electronic states", "method": {"name": "r²SCAN+U (U = 3 eV on W), with Löwdin's projections of the states", "program": "our DFT code", "known_error": "In our tests on eleven compounds of Cr to Ni, VASP's U, which acts on other orbitals than our DFT code's, gave the d states 1 to 9 points more of the valence edge, in one made the lowest empty state another band's, and moved the d states' centre up by up to 0.4 eV and the anion's p down by up to 0.6 in the five where those were compared, while another choice of orbitals often changes a share by 10 to 60% of itself."}, "notes": ["Our DFT code projects the states on free atoms' orbitals, made orthogonal by Löwdin's method, and our own script averages over energy, so counts and shares are approximate.", "A shell's centre is the mean energy of the middle 80% of its filled states, over all its element's atoms, and its marks are the means around their 10% and 90% points. Its count includes its share of the bonds, so a formally empty shell has one too.", "What a shell has below the lowest energy that is counted, as in the 2s bands of N, O and F, is left out, so its count can be short.", "Energies are from the valence-band top, and states are counted down to −12 eV. A shell may have gaps between its marks, so its centre is a mean and needn't be a level. Weight in a distant band can pull a mark far out, and the centre too.", "The U lowers the filled states of the shell that it acts on and raises the empty ones, so these figures depend on its size.", "The shares of the highest filled and the lowest empty state are means over any states that are degenerate with them. Those within 0.3 eV can differ, since a flatter band nearby can outweigh that state.", "The rest of the states lies in shells that aren't named, such as most elements' outer s, or in no orbital, as between the atoms. Most metals' empty p shells aren't projected on, so their neighbours' counts and shares take in part of that weight.", "These states are calculated without spin–orbit coupling, which would split W 5d.", "The remaining notes are on the crystal's structure and ground state.", "The gap in r²SCAN+U may be too narrow, but a U on Mo or W can also open a gap in a crystal that is really a metal.", "The magnetic orders were compared without spin–orbit coupling, which is strong on W, and can change which is lowest.", "r²SCAN+U can choose the wrong magnetic order, or give one to a crystal that really has none.", "A U can give moments to a compound with one d electron that really has none, as it does the metal SrVO₃, and VO₂, whose ions really pair."], "caution": "The crystal's structure or ground state is in some doubt; see the notes after the results.", "values": {"filled_shells": {"W 5d": {"electrons_per_atom": 3.2, "centre_eV": -5.24, "lower_mark_eV": -8.8, "upper_mark_eV": -0.3}, "P 3p": {"electrons_per_atom": 1.0, "centre_eV": -7.02, "lower_mark_eV": -8.5, "upper_mark_eV": -3.8}, "O 2p": {"electrons_per_atom": 5.0, "centre_eV": -4.66, "lower_mark_eV": -8.3, "upper_mark_eV": -2.4}}, "shares_within_0.3_eV_of_the_valence_band_top_percent": {"W 5d": 53, "O 2p": 41, "P 3p": 2, "the rest": 4}, "shares_within_0.3_eV_of_the_conduction_band_bottom_percent": {"W 5d": 77, "O 2p": 19, "P 3p": 1, "the rest": 2}, "shares_of_the_highest_filled_state_percent": {"W 5d": 51, "O 2p": 43, "P 3p": 3, "the rest": 3}, "shares_of_the_lowest_empty_state_percent": {"W 5d": 79, "O 2p": 15, "P 3p": 3, "the rest": 3}}, "structure": {"cell": {"a": 7.432, "b": 7.314, "c": 7.338, "beta": 120}, "sites": [["W", "4a", 0, 0, 0], ["P", "4e", 0, 0.3824, 0.25], ["O", "4e", 0, 0.9372, 0.25], ["O", "8f", 0.0069, 0.2605, 0.4236], ["O", "8f", 0.1898, 0.4921, 0.8417]], "relaxed_in": "r²SCAN+U (U = 3 eV on W)", "starting_structure": "a calculated one from the Materials Project"}, "ground_state": {"method": "r²SCAN+U", "program": "our DFT code", "energy_above_hull_meV_per_atom": 15, "magnetic_order": "antiferromagnetic"}, "notes_on_the_results": {"notes": ["The remaining notes are on the crystal's structure and ground state.", "The crystal's relaxation began in space group P-1 with 14 atoms in the primitive cell, and ended within 0.03 Å of the higher symmetry of space group C2/c.", "The crystal lies 15 meV per atom above another structure of this formula, one from the Materials Project in space group P2_12_12_1.", "The electrons with a U may settle in several states, and this is the lowest that a search found in this cell."]}, "run_times": {"this_property": ["Our DFT code, r²SCAN+U single point with density of states (28 atoms, 4×4×4 k-mesh, 648-point k-mesh for the density of states, spin-polarised): 77 s on 16 vCPUs (AMD EPYC)."]}}